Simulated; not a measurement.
{"formula": "HfNiSi", "space_group": "Pnma", "property": "optical response and colour of a metal", "method": {"name": "r²SCAN", "program": "dft", "known_error": "In our tests on 21 metals, its reflectance near 633 nm missed the measured one by 4 percentage points in the median, but by 19 to 28 in copper, TiN and AuAl₂, and in an earlier test by 38 in VN."}, "notes": ["The spectrum is that of independent particles, without local fields or spin–orbit coupling. The free electrons' damping isn't calculated, but taken as 0.1 eV. The transitions between bands are smeared by 0.1 eV, and their lifetimes, which would smooth peaks and dips, are left out.", "A reflectance is a flat surface's at normal incidence, and the colour is that of its mirror reflection in daylight. They and ε are means over polarisations. The film is free-standing and has that mean ε, and the sunlight is AM1.5G. The sphere is far smaller than the wavelength, and a value for a range is a mean over photon energy."], "caution": "Some of these results are doubtful; see the notes after them.", "values": {"unscreened_plasma_energy_of_free_electrons_eV": null, "polarisation_of_plasmon_and_onset": "none, as they are those of the mean ε", "lowest_plasmon_eV": null, "interband_onset_eV": null, "reflectance_percent": {"450 nm": 45, "550 nm": 51, "633 nm": 54, "650 nm": 55}, "permittivity_at_633_nm": {"ε1": 2.4, "ε2": 23}, "interband_ε2": {"0.5 eV": 23, "0.75 eV": 36, "1 eV": 39, "1.25 eV": 34, "1.5 eV": 27, "2 eV": 22, "3 eV": 15, "5 eV": 9.1}, "colour_CIELAB": {"L*": 76, "a*": 1, "b*": 4, "C*": 5}, "sunlight_absorbed_by_an_opaque_piece_percent": 46, "daylight_through_a_10_nm_film_percent": 23, "width_of_hyperbolic_range_eV": 0.0, "absorption_of_a_small_sphere_in_water_um2_per_um3": {"400 to 700 nm": 13, "700 to 1350 nm": 3.8}, "mean_interband_ε2_from_800_to_2500_nm": 33}, "structure": {"cell": {"a": 6.393, "b": 3.771, "c": 7.18}, "sites": [["Hf", "4c", 0.0166, 0.25, 0.1856], ["Ni", "4c", 0.1399, 0.25, 0.5616], ["Si", "4c", 0.2725, 0.25, 0.8859]], "relaxed_in": "r²SCAN", "starting_structure": "a calculated one from the Materials Project"}, "ground_state": {"method": "r²SCAN", "program": "dft", "energy_above_hull_meV_per_atom": 0, "magnetic_order": "none"}, "notes_on_the_results": {"notes": ["In this method it is a semimetal, whose few free carriers depend on how the Fermi level is smeared. Their plasma energy comes out about 1.2 eV (1.1 along a, 1.3 along b and 1.2 along c), which is too rough to count as a value, and the plasmon gets none either.", "Up to 8 eV, the mean ε₂ of the transitions between bands has a local peak of 42 at 0.9 eV. It is already over 1 at 0.3 eV, the lowest energy that is looked at, so no onset is given.", "At 633 nm, by axis, ε is −0.57 + 13i along a, 3.3 + 23i along b and 4.6 + 32i along c. Depending on the polarisation, it reflects 48% along a, 54% along b and 59% along c, a contrast of 11 points.", "The absorption of a small sphere of it in water has no strong, clear peak between 0.5 and 5 eV, but rises to 46 μm² per μm³ by 5 eV. The sphere's plasmon needs ε₁ near −3.5 and a small ε₂.", "From 6.13 eV to 7.53 eV, ε₁ is negative for one polarisation and positive for another, and that is the widest of several such stretches. But to count as hyperbolic it has to be larger in size than ε₂ in both, and no such range is 0.05 eV wide. Within that stretch it comes nearest at 6.56 eV, where ε is −1.4 + 7.9i along a, −0.97 + 13i along b and 1.3 + 8.0i along c.", "The remaining notes are on the crystal's structure and ground state.", "Learned potentials relaxed some other structures of this formula and put them higher, and DFT didn't calculate them, so one may still be lower."]}, "run_times": {"this_property": ["r²SCAN single point with independent-particle optics (12 atoms, 360 k-points, 94 empty bands): 50 min on 4 vCPUs (AMD EPYC)."]}}